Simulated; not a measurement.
{"formula": "EuCrAmSnO6", "space_group": "F-43m", "property": "plasma frequency and Fermi velocity", "method": {"name": "r²SCAN+U (U = 1 eV on Cr)", "program": "The DFT code and BoltzTraP2 26.3.1", "known_error": "In our tests on 28 metals, its plasma frequencies missed the measured ones by 13% in the median and were mostly too high, most of all in the magnets Fe and FeSn, at 1.7 and 2.6 times the measured."}, "notes": ["BoltzTraP2 interpolated the bands from 405 irreducible k-points. The sums over the Fermi surface are at 300 K, without spin–orbit coupling, averaged over magnetic domains. The plasma frequency is Drude's, unscreened. All electrons are taken to have one mean free path λ, which isn't calculated. Correlations that make electrons heavier are left out.", "In reality an actinide's 5f bands are much changed by spin–orbit coupling and by correlation, which are left out, so these figures are only a rough guide wherever those bands reach the Fermi level.", "These figures depend on the U, and this method can leave a real Mott insulator metallic.", "These are the figures of the magnetic order that is given, and can change much with that order.", "The remaining notes are on the crystal's structure and ground state.", "One compound that might be among its lowest competing phases, EuCr₄Am₃O₁₂ (structure by analogy, space group Pm, with 20 atoms in its primitive cell), went uncalculated, so the energy above the hull may be too low.", "Nearly all the compounds of Am from which the hull is built are copies of like elements' compounds, so a missing competing phase is likelier than usual.", "r²SCAN puts Eu's filled 4f levels too high, which narrows the gap of a compound of divalent Eu or closes it, and its volume can be 5% too small.", "A partly filled 5f shell has several states in r²SCAN, and a calculation can end in one that is up to 0.1 eV per atom above the lowest, with another gap and another ranking of the magnetic orders. In our tests against measurement, r²SCAN bound trivalent americium too weakly, by about 0.8 eV for each Am atom, and tetravalent by 0.4. So it can make americium divalent where it really isn't.", "The ground state's moments on americium are the spins alone, without the orbital moments that spin–orbit coupling brings. In trivalent americium, the usual kind, the orbital moment cancels the spin, so americium may really have no moment.", "r²SCAN puts the filled 5f levels of americium too high and the empty ones too low, which can close a gap, and then makes its magnetic order unreliable.", "r²SCAN+U can choose the wrong magnetic order, or give one to a crystal that really has none."], "caution": "The crystal's structure or ground state is in some doubt; see the notes after the results.", "structure": {"cell": {"a": 7.912}, "sites": [["Eu", "4a", 0, 0, 0], ["Cr", "4c", 0.25, 0.25, 0.25], ["Am", "4b", 0.5, 0.5, 0.5], ["Sn", "4d", 0.75, 0.75, 0.75], ["O", "24g", 0.0037, 0.25, 0.25]], "relaxed_in": "r²SCAN+U (U = 1 eV on Cr)", "starting_structure": "a guess, made by putting other elements into another crystal's structure, with its cell estimated from like compounds, by learned potentials and a fit to DFT's volumes"}, "values": {"plasma_frequency_eV": 0.9, "rms_fermi_velocity_1e5_m_per_s": 0.58, "resistivity_times_mean_free_path_1e-16_ohm_m2": 39.3, "spin_polarisation_of_current_percent": 100}, "ground_state": {"method": "r²SCAN+U", "program": "dft", "energy_above_hull_meV_per_atom": 127, "magnetic_order": "ferrimagnetic"}, "notes_on_the_results": {"notes": ["The mean plasma frequency is 0.90 eV for the majority spin and 0.00 eV for the minority spin, which add in squares. In these sums the two spins have 1.14 and 0.00 states per eV and atom. With one relaxation time, the current's spin polarisation is 100%, in favour of the majority spin.", "The remaining notes are on the crystal's structure and ground state.", "A distortion to a lower symmetry strains the crystal by up to 0.3%, which is averaged out in the structure that is given.", "The crystal comes out as a metal with its U, which suits insulators: a U favours moments, and an order of charges or orbitals that would open a gap can be missed."]}, "run_times": {"this_property": ["r²SCAN+U single point with band energies, 5 runs (10 atoms, 9×9×9 k-mesh, spin-polarised): from 57 s (bands at 163 k-points) to 1.8 min (bands at 405 k-points) on 16 vCPUs (Intel Xeon), summing to 7.0 min.", "BoltzTraP2, band interpolation and Boltzmann transport, 3 runs (10 atoms, 9 bands): from 4 s (66 irreducible k-points) to 5 s (405 irreducible k-points) on 4 vCPUs (AMD EPYC), summing to 13 s.", "Together these used 1.9 vCPU-hours."]}}